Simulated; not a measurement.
{"material": "amorphous Al₆₄Ge₃₆ oxide", "family": "silicate glasses and oxynitrides", "design": {"base": "Al", "second": "Ge", "second_percent": 36, "third": null, "third_percent": 0, "fourth": null, "fourth_percent": 0, "nitrogen": 0}, "nominal_atomic_percent": {"Al": 23.88, "Ge": 13.43, "O": 62.69}, "method": "One cell of this glass, which learned potentials quenched from the melt and DFT then relaxed. One cell's values scatter about the glass's. Springs kept the hot anions from pairing. So fast a quench leaves more disorder than a real glass has, and the composition may really crystallise or unmix. VASP then calculated the cells in r²SCAN+rVV10 at one k-point, without spin. A cell counts as relaxed if no force is over 0.15 eV/Å. A learned potential proposes how the ions follow a strain or a field, and directions in which it slides are pinned. That can leave one cell's modulus a fifth too high. The moduli are Voigt's averages, an upper bound. Neighbours are counted within 1.32 times the cation's usual distance to its three nearest anions, and their means are over the cations. The mean bond length averages each kind of bond's median. The formation energy is from the elements' crystals and molecules, whose runs had their own cutoff and k-meshes, with no correction. The electrons' responses are plain r²SCAN's. The spectrum is of independent electrons on a finer mesh, with the empty bands raised by HSE06's shift. Tauc's line is fitted where α is 30,000 to 200,000 per cm, and no gap is given where it ends well below the cells' lowest transitions. The index is at 633 nm, from ε∞ in a finite field, with that spectrum's dispersion.", "check_against_measurements": {"summary": "Against measurements on dense films and bulk glasses of oxides and oxynitrides, this method's mean error, and its root-mean-square error in a change, were: density 1% low and 5% (45 cases); Young's modulus 18% low and 21% (29 cases); index 1% high and 3% (34 cases); dielectric constant κ 3% low and 37% (76 cases); Tauc gap 13% low and 23% (31 cases, and 1 with no value). Over amorphous materials of all sorts, they were 1% high and 2% for 50 bond lengths, and 1% high and 13% for 53 coordination numbers. No formation energy or thermal conductivity was compared.", "properties": {"density": {"bar": "met", "least_change_taken_as_resolved": "12%"}, "Young's modulus": {"bar": "missed, with an error in a change of 21% (23% among films), against a bar of 11% and 64% for predicting no change", "least_change_taken_as_resolved": "26%"}, "refractive index": {"bar": "missed, with an error in a change of 4.1% among films, against a bar of 3.5% and 19% for predicting no change", "least_change_taken_as_resolved": "7%"}, "dielectric constant κ": {"bar": "missed, with an error in a change of 37% (45% among films), against a bar of 15% and 90% for predicting no change", "least_change_taken_as_resolved": "45%"}, "Tauc gap": {"bar": "missed, with an error in a change of 23%, against a bar of 9% and 39% for predicting no change", "least_change_taken_as_resolved": "26%"}, "mean bond length": {"bar": "missed, with an error in a change of 2.7% among films, against a bar of 2% and 22% for predicting no change", "least_change_taken_as_resolved": "4%"}, "mean coordination number": {"bar": "missed, with an error in a change of 13% (15% among films), against a bar of 10% and 69% for predicting no change", "least_change_taken_as_resolved": "17%"}}}, "atoms_in_the_cell": {"Al": 24, "Ge": 13, "O": 62}, "density_g_per_cm3": 3.836, "youngs_modulus_gpa": 145.634, "mean_coordination": 4.649, "mean_bond_length_angstrom": 1.816, "formation_energy_ev_per_atom": -2.638, "static_dielectric_constant": 8.465, "refractive_index": 1.73, "tauc_gap_ev": 4.988, "bulk_modulus_gpa": 114.907, "shear_modulus_gpa": 56.502, "electronic_dielectric_constant": 2.94, "hse06_gap_between_levels_at_gamma_ev": 4.738, "failures": [], "structure_from_the_learned_potential": {"cubic_cell_side_angstrom": 10.378, "positions_angstrom": {"Al": [[6.99, 4.987, 0.899], [4.603, 5.651, 4.45], [10.091, 3.232, 5.082], [5.538, 4.25, 8.705], [9.764, 5.84, 3.06], [2.503, 9.041, 4.759], [5.619, 1.122, 4.21], [3.366, 3.28, 0.417], [2.315, 4.112, 3.487], [2.523, 1.545, 4.671], [1.487, 1.659, 7.953], [3.922, 8.767, 1.62], [3.959, 6.827, 7.367], [1.2, 4.688, 9.505], [5.474, 8.56, 5.717], [8.287, 4.228, 8.16], [1.87, 7.086, 3.12], [0.801, 6.353, 5.996], [6.63, 7.214, 7.964], [10.11, 8.827, 1.515], [4.421, 2.05, 7.104], [2.052, 0.211, 10.248], [4.693, 1.083, 10.086], [2.032, 7.772, 9.91]], "Ge": [[8.03, 8.92, 9.978], [9.717, 6.615, 8.663], [6.868, 9.23, 2.805], [9.964, 2.438, 0.021], [7.249, 2.506, 6.146], [7.264, 1.711, 1.395], [8.585, 7.914, 5.183], [10.159, 0.164, 4.302], [9.018, 1.005, 7.91], [2.553, 4.134, 6.682], [7.466, 4.194, 3.451], [3.796, 5.673, 1.33], [3.735, 9.577, 7.827]], "O": [[1.726, 7.467, 4.906], [0.004, 7.329, 7.223], [8.274, 9.317, 1.306], [9.423, 1.664, 4.57], [0.689, 1.281, 9.689], [3.103, 7.303, 0.882], [5.176, 8.456, 7.486], [3.004, 8.023, 8.432], [7.167, 4.481, 9.655], [0.089, 1.303, 7.029], [8.771, 3.503, 6.393], [1.007, 6.45, 9.587], [1.401, 2.741, 4.072], [7.687, 0.933, 6.835], [3.682, 9.535, 5.988], [3.404, 4.378, 4.937], [1.141, 9.118, 0.326], [2.478, 5.883, 7.068], [6.379, 0.887, 0.184], [6.807, 3.385, 1.878], [8.835, 2.484, 8.988], [0.866, 4.478, 5.897], [8.992, 1.829, 1.319], [7.14, 7.871, 6.215], [5.298, 5.988, 8.175], [5.439, 5.71, 0.924], [6.828, 0.707, 2.802], [9.25, 7.623, 10.082], [8.183, 5.51, 2.099], [8.063, 6.158, 7.953], [9.909, 4.817, 8.724], [5.913, 9.661, 4.419], [3.766, 9.813, 0.197], [9.471, 9.382, 5.439], [9.609, 6.517, 4.841], [3.012, 1.622, 0.372], [7.949, 8.086, 3.538], [2.831, 8.744, 3.037], [1.77, 3.421, 8.286], [1.171, 5.381, 3.145], [0.617, 3.723, 0.519], [2.271, 0.095, 8.403], [3.421, 3.938, 2.069], [6.665, 3.485, 7.525], [6.629, 8.192, 9.426], [4.563, 6.99, 5.587], [5.589, 8.552, 1.92], [1.51, 0.104, 4.841], [3.603, 6.243, 3.064], [5.545, 1.637, 5.908], [2.945, 4.897, 10.218], [4.193, 3.752, 7.444], [9.212, 4.201, 3.812], [8.93, 10.032, 8.981], [0.203, 7.359, 2.342], [3.959, 1.323, 3.761], [2.713, 2.014, 6.439], [6.923, 2.713, 4.381], [4.653, 0.732, 8.297], [4.857, 2.992, 9.877], [6.236, 5.261, 4.062], [0.013, 10.098, 2.665]]}}, "structure_relaxed_by_dft": {"cubic_cell_side_angstrom": 10.381, "positions_angstrom": {"Al": [[6.997, 4.993, 0.892], [4.602, 5.655, 4.451], [10.093, 3.239, 5.08], [5.539, 4.254, 8.708], [9.769, 5.845, 3.057], [2.509, 9.045, 4.753], [5.624, 1.12, 4.209], [3.389, 3.278, 0.436], [2.314, 4.112, 3.494], [2.525, 1.543, 4.665], [1.485, 1.662, 7.951], [3.928, 8.773, 1.611], [3.954, 6.833, 7.368], [1.2, 4.691, 9.511], [5.476, 8.563, 5.721], [8.289, 4.231, 8.157], [1.873, 7.087, 3.118], [0.809, 6.357, 5.996], [6.627, 7.212, 7.964], [10.114, 8.825, 1.512], [4.421, 2.053, 7.099], [2.052, 0.222, 10.252], [4.7, 1.084, 10.083], [2.03, 7.78, 9.91]], "Ge": [[8.018, 8.921, 9.991], [9.721, 6.617, 8.666], [6.883, 9.23, 2.809], [9.962, 2.447, 0.019], [7.25, 2.508, 6.144], [7.267, 1.708, 1.391], [8.599, 7.911, 5.202], [10.155, 0.167, 4.312], [9.02, 0.996, 7.912], [2.549, 4.135, 6.687], [7.47, 4.2, 3.45], [3.793, 5.679, 1.33], [3.744, 9.582, 7.835]], "O": [[1.729, 7.475, 4.902], [10.374, 7.334, 7.212], [8.272, 9.311, 1.322], [9.416, 1.672, 4.571], [0.694, 1.292, 9.691], [3.106, 7.31, 0.874], [5.176, 8.455, 7.492], [2.998, 8.027, 8.432], [7.171, 4.485, 9.65], [0.092, 1.292, 7.028], [8.78, 3.5, 6.399], [1.014, 6.454, 9.579], [1.398, 2.741, 4.076], [7.674, 0.929, 6.848], [3.685, 9.538, 5.989], [3.402, 4.386, 4.941], [1.145, 9.127, 0.326], [2.472, 5.893, 7.063], [6.381, 0.865, 0.184], [6.814, 3.387, 1.866], [8.829, 2.486, 8.988], [0.865, 4.481, 5.894], [8.997, 1.811, 1.317], [7.14, 7.871, 6.225], [5.293, 5.988, 8.174], [5.439, 5.702, 0.921], [6.826, 0.711, 2.805], [9.254, 7.632, 10.091], [8.19, 5.515, 2.094], [8.063, 6.16, 7.956], [9.913, 4.815, 8.722], [5.921, 9.66, 4.426], [3.773, 9.812, 0.178], [9.474, 9.391, 5.461], [9.626, 6.518, 4.837], [3.019, 1.622, 0.39], [7.959, 8.08, 3.551], [2.838, 8.746, 3.031], [1.761, 3.421, 8.288], [1.176, 5.382, 3.155], [0.604, 3.738, 0.525], [2.281, 0.11, 8.408], [3.419, 3.939, 2.081], [6.664, 3.503, 7.515], [6.62, 8.18, 9.437], [4.563, 6.991, 5.592], [5.591, 8.554, 1.927], [1.514, 0.103, 4.841], [3.603, 6.248, 3.067], [5.542, 1.635, 5.903], [2.944, 4.887, 10.223], [4.188, 3.748, 7.462], [9.218, 4.212, 3.817], [8.932, 10.035, 9.005], [0.215, 7.357, 2.332], [3.962, 1.323, 3.752], [2.711, 2.02, 6.432], [6.922, 2.716, 4.374], [4.666, 0.741, 8.295], [4.872, 2.988, 9.887], [6.237, 5.265, 4.071], [0.005, 10.09, 2.674]]}}, "run_times": ["melt and quench on the learned potential PET-MAD-S 1.6 (with VASP's single points, to correct its pressure), 6 runs (99 to 102 atoms): 6,655 to 15,200 s each on 4 vCPUs (AMD EPYC).", "r²SCAN+rVV10 relaxation in VASP, 6 runs (99 to 102 atoms): 377 to 640 s each on 16 vCPUs (AMD EPYC, Intel Xeon).", "r²SCAN response to a field in VASP, 4 runs (99 to 102 atoms): 1,113 to 1,725 s each on 16 vCPUs (AMD EPYC).", "r²SCAN+rVV10 force constants in VASP, 4 runs (99 to 102 atoms): 750 to 1,468 s each on 16 vCPUs (AMD EPYC, Intel Xeon).", "r²SCAN+rVV10 elastic constants in VASP, 6 runs (99 to 102 atoms): 1,021 to 1,932 s each on 16 vCPUs (AMD EPYC, Intel Xeon).", "HSE06 levels in VASP, 4 runs (99 to 102 atoms): 197 to 277 s each on 16 vCPUs (AMD EPYC, Intel Xeon).", "r²SCAN optical spectrum in VASP, 4 runs (99 to 102 atoms): 464 to 997 s each on 16 vCPUs (AMD EPYC, Intel Xeon)."]}